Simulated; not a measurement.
{"formula": "SrCuCrS3", "space_group": "P2_1/m", "property": "electronic permittivity and Born charges", "method": {"name": "HSE06 perturbation theory, with the ions held, on the structure from r²SCAN, in its magnetic order", "program": "dft", "known_error": "In our tests of HSE06 on 15 magnetic insulators, beside four in which it gave no value or didn't finish, the electronic permittivity was typically 6% from the measured one, and no crystal's mean error was much over 10%, except in two compounds of Eu, whose values were 20 and 51% too high."}, "notes": ["The indices and the reflectance, at normal incidence, hold well below the gap and above the vibrations, and the polarisability is by Clausius and Mossotti's relation. A single permittivity is a mean over directions, and the single index and the reflectance follow from the mean electronic permittivity. The principal indices are listed lowest first, and the birefringence is their spread.", "Tensors have x along a and y in the plane of a and b, and a Born tensor is that of the atom at its site's listed position, with a row for each direction of the field. An element's sites are numbered in the structure's order.", "The structure's stability wasn't tested in HSE06.", "The remaining notes are on the crystal's structure and ground state.", "r²SCAN can choose the wrong magnetic order, or give one to a crystal that really has none."], "caution": "Some of these results are doubtful; see the notes after them.", "structure": {"cell": {"a": 7.565, "b": 3.744, "c": 8.47, "beta": 106.69}, "sites": [["Sr", "2e", 0.2105, 0.25, 0.2556], ["Cu", "2e", 0.0836, 0.25, 0.5918], ["Cr", "2e", 0.6707, 0.25, 0.1521], ["S", "2e", 0.1198, 0.25, 0.8688], ["S", "2e", 0.5433, 0.25, 0.8571], ["S", "2e", 0.7544, 0.25, 0.4562]], "relaxed_in": "r²SCAN", "starting_structure": "a calculated one from the Open Quantum Materials Database"}, "values": {"electronic_permittivity": 6.92, "refractive_index": 2.63, "principal_refractive_indices": [2.38, 2.738, 2.754], "birefringence": 0.374, "reflectance_below_the_gap": 0.202, "electronic_polarisability_Å3_per_formula_unit": 18.2, "electronic_permittivity_tensor": [[6.14, 0, 0.83], [0, 7.5, 0], [0.83, 0, 7.11]], "born_charges_e": [{"site": "Sr", "mean": 2.9, "tensor": [[3.24, 0, -0.56], [0, 2.47, 0], [-0.61, 0, 2.98]]}, {"site": "Cu", "mean": 0.55, "tensor": [[0.51, 0, 0.18], [0, 0.7, 0], [0.32, 0, 0.44]]}, {"site": "Cr", "mean": 2.6, "tensor": [[1.52, 0, 0.89], [0, 3.57, 0], [0.67, 0, 2.72]]}, {"site": "S1", "mean": -2.11, "tensor": [[-2.14, 0, -0.11], [0, -2.68, 0], [-0.23, 0, -1.49]]}, {"site": "S2", "mean": -1.91, "tensor": [[-1.77, 0, -0.05], [0, -2.35, 0], [-0.05, 0, -1.6]]}, {"site": "S3", "mean": -2.03, "tensor": [[-1.35, 0, -0.35], [0, -1.7, 0], [-0.1, 0, -3.04]]}]}, "ground_state": {"method": "r²SCAN", "program": "dft", "energy_above_hull_meV_per_atom": 31, "magnetic_order": "antiferromagnetic"}, "notes_on_the_results": {"notes": ["Where the gap without exact exchange is narrow or closed, as it is here, HSE06's electronic permittivity can be far off.", "The remaining notes are on the crystal's structure and ground state.", "Without a U, the gap in r²SCAN of a compound with moments on an open d shell can be several times too narrow."]}, "run_times": {"this_property": ["HSE06 single point (24 atoms, 18 k-points, spin-polarised): 33 s on 16 vCPUs (AMD EPYC).", "HSE06 DFPT permittivity and Born charges with their ground state (24 atoms, 18 k-points, further k-points of its own for the field's response, spin-polarised): 23 min on 32 vCPUs (AMD EPYC).", "Together these used 12 vCPU-hours."]}}